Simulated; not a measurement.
{"formula": "CuSiO3·H2O", "space_group": "R-3", "property": "relaxed structure and ground state", "method": {"name": "PBE+D3", "program": "dft", "in_general": "The crystal is relaxed with density functional theory in a plane-wave PAW code, using PBE+D3, with spin. That is PBE, a GGA functional, with the D3(BJ) correction for dispersion forces. DFT starts from a learned potential's guess (PET-MAD or PET-OMat) where that lies near the starting structure, and from the starting structure too where the guess goes far. A few collinear magnetic orders are tried wherever a moment survives, and the relaxation keeps the starting symmetry unless such an order lowers it. All this is at 0 K, for perfectly ordered crystals, without zero-point energy, spin–orbit coupling or a Hubbard U."}, "values": {"volume_Å3_per_atom": 10.05, "density_g_per_cm3": 3.26, "formation_energy_eV_per_atom": -1.538, "band_gap_eV": 0.96, "least_direct_gap_eV": 0.96, "magnetic_order": "antiferromagnetic", "net_spin_moment_μB_per_formula_unit": 0.0, "largest_atomic_spin_moment_μB": 0.6}, "structure": {"cell": {"a": 14.648, "c": 7.788}, "sites": [["Cu", "18f", 0.0029, 0.4056, 0.4337], ["H", "18f", 0.0259, 0.1497, 0.961], ["H", "18f", 0.0613, 0.889, 0.192], ["Si", "18f", 0.0415, 0.8246, 0.5421], ["O", "18f", 0.0198, 0.719, 0.4365], ["O", "18f", 0.0474, 0.8674, 0.0709], ["O", "18f", 0.0665, 0.5584, 0.3836], ["O", "18f", 0.0718, 0.1802, 0.415]], "relaxed_in": "PBE+D3", "starting_structure": "a measured one from the Crystallography Open Database", "before_relaxation": {"space_group": "R-3", "cell": {"a": 14.566, "c": 7.778}, "sites": [["Cu", "18f", 0.0039, 0.4065, 0.437], ["H", "18f", 0.04, 0.146, 0.941], ["H", "18f", 0.053, 0.891, 0.18], ["Si", "18f", 0.0418, 0.8244, 0.5413], ["O", "18f", 0.0188, 0.7193, 0.4359], ["O", "18f", 0.0398, 0.8578, 0.0785], ["O", "18f", 0.0656, 0.5588, 0.3806], ["O", "18f", 0.0715, 0.1809, 0.4173]]}}, "measured": ["Measured at an unlisted temperature: a = 14.566 Å and c = 7.778 Å (Ribbe et al., American Mineralogist 62, 807, 1977; COD 9000576). The relaxed volume is 1.3% larger. In the measured cell, the relaxed fractional coordinates put every atom but H within 0.15 Å of its measured place, and every H within 0.29 Å. A measured place of H is often rough, above all where it was found with X-rays, which hardly see H and put it too near the atom that it is bonded to."], "notes_on_the_results": {"notes": ["Relaxed CuSiO₃·H₂O: space group R-3, 48 atoms in the primitive cell, 10.05 Å³ per atom, 3.26 g/cm³", "Neighbours: Cu has 5 O (4 at 1.95 to 1.99 and 1 at 2.51 Å) [1 more O at 2.82 Å]. H1 has 1 O at 1.00 Å, and faces 1 O at 1.64 Å (O–H···O 163°). H2 has 1 O at 0.98 Å, and faces 1 O at 1.85 Å (O–H···O 170°). Si has 4 O (1 at 1.62, 1 at 1.64 and 2 at 1.66 Å) [SiO₄ tetrahedron, angles 106 to 113°]. O1 and O3 have 1 Si at 1.62 to 1.64 Å and 2 Cu at 1.95 to 1.99 Å. O2 has 2 H at 0.98 and 1.00 Å (110° apart) and 1 Cu at 2.51 Å. O4 has 2 Si at 1.66 Å (129° apart). The shortest Cu–Cu distance is 2.99 Å, Si–Si 2.99 Å and Cu–Si 3.10 Å.", "DFT ends in this structure both from the starting structure and from a learned potential's guess.", "Formation energy: −1.538 eV per atom, from fcc Cu (space group Fm-3m), H₂ molecules, Si (space group Fd-3m) and O₂ molecules.", "Magnetism: antiferromagnetic, with no net moment. Spins are opposed in all of the Cu–Cu pairs at 2.99 Å and in all at 3.16 Å. The spins form (001) layers 1.0 to 1.6 Å apart, two up and two down. The moments within atomic spheres, whose radii are about 0.4 of each atom's shortest bond and so grow with it, are Cu ±0.60 μB.", "This is the lowest state found from 14 collinear starts. On the structure relaxed from parallel spins, rougher runs with fewer k-points give the states these energies in meV per Cu, by the share of Cu–Cu pairs that are opposed: this order (all at 2.98 Å and all at 3.16 Å), −26; none at 2.98 Å and all at 3.16 Å, −20; all at 2.98 Å and 2/3 at 3.16 Å, −20; 2/3 at 2.98 Å and 2/3 at 3.16 Å, −17.6; parallel, 0. With each relaxed and with the full k-points, this state lies 28 meV per Cu below parallel spins. The list leaves out further states, from −15.3 up.", "Band gap (PBE+D3): 0.96 eV, direct. That is in the zone of the magnetic cell, which is twice as large as the crystal's primitive cell and folds its bands."]}, "run_times": {"this_calculation": ["The learned potential PET-MAD, first guess at the structure, which DFT may not use (48 atoms): 19 s on 4 vCPUs (Intel Xeon).", "PBE+D3 single point, 18 runs (spin-polarised): from 6 s (48 atoms, 3×3×3 k-mesh) to 58 s (96 atoms, 16 k-points, light settings) on 16 vCPUs, summing to 7.6 min.", "PBE+D3 single point (48 atoms, 28 k-points, light settings): 12 s on 4 vCPUs (AMD EPYC).", "PBE+D3 relaxation, 5 runs (spin-polarised): from 16 s (48 atoms, 80 k-points, 2 steps) to 45 s (48 atoms, 54 k-points, 9 steps) on 16 vCPUs, summing to 2.7 min.", "PBE+D3 single point with band energies, 2 runs (96 atoms, 54 k-points, spin-polarised): 52 s (bands at 6 k-points) and 3.3 min (bands at 26 k-points) on 16 vCPUs (AMD EPYC).", "s-dftd3, D3 dispersion energies at several volumes (48 atoms): 1 s on 4 vCPUs (Intel Xeon).", "Together these used 3.9 vCPU-hours."]}}